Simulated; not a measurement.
{"formula": "CaRh6Si4", "space_group": "P-6m2", "property": "electric field gradients and quadrupole couplings", "method": {"name": "r²SCAN", "program": "dft", "known_error": "In our tests on 74 crystals, 83 quadrupole couplings of various elements lay typically 10% from the measured ones, and within 25% four times in five, though small ones can be far off."}, "notes": ["The gradients are for atoms at rest. Vzz is the tensor's principal value of largest size. A coupling is the size of eQVzz/h, for the isotope's tabulated quadrupole moment Q (Stone, IAEA, INDC(NDS)-0833, 2021). A site's number counts its element's sites in the structure's order."], "caution": "Some of these results are doubtful; see the notes after them.", "values": {"sites": {"Ca": {"Vzz_1e21_V_per_m2": -1.5, "asymmetry": 0.0, "Vzz_axis": "along c", "isotope": "43Ca", "quadrupole_coupling_size_MHz": 1.48, "highest_NQR_line_MHz": 0.317}, "Rh1": {"Vzz_1e21_V_per_m2": 4.29, "asymmetry": 0.42}, "Rh2": {"Vzz_1e21_V_per_m2": -5.59, "asymmetry": 0.83}, "Si1": {"Vzz_1e21_V_per_m2": 1.12, "asymmetry": 0.0}, "Si2": {"Vzz_1e21_V_per_m2": 3.1, "asymmetry": 0.38}}}, "structure": {"cell": {"a": 6.981, "c": 3.75}, "sites": [["Ca", "1a", 0, 0, 0], ["Rh", "3j", 0.5333, 0.4667, 0], ["Rh", "3k", 0.1988, 0.8012, 0.5], ["Si", "1c", "1/3", "2/3", 0], ["Si", "3k", 0.7986, 0.2014, 0.5]], "relaxed_in": "r²SCAN", "starting_structure": "a calculated one from the Open Quantum Materials Database"}, "ground_state": {"method": "r²SCAN", "program": "dft", "energy_above_hull_meV_per_atom": 0, "magnetic_order": "none"}, "notes_on_the_results": {"notes": ["At Rh1, Rh2, Si1 and Si2, a coarser mesh of k-points may change the gradient by up to a quarter, or by 0.04 × 10²¹ V/m² where it is small.", "Where the asymmetry is near 1, Vzz's sign and axis say little."]}, "run_times": {"this_property": ["r²SCAN single point with electric field gradients, 2 runs (11 atoms): 19 s (637 k-points) and 38 s (1,377 k-points) on 4 vCPUs (AMD EPYC)."]}}